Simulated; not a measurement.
{"formula": "AgAuTe4", "space_group": "P2/c", "property": "the optical frequencies, with the atoms that move in each", "method": {"name": "lattice dynamics at Γ, starting from the crystal as relaxed in r²SCAN", "program": "our DFT code", "run_in": "r²SCAN", "as_run": ["Our DFT code calculated the vibrations at Γ by perturbation theory in r²SCAN, for the relaxed crystal."], "in_general": "The harmonic frequencies at the zone centre of the primitive cell are calculated in the ground state's own method and magnetic order, for a metal or an insulator. They leave out the longitudinal shift, anharmonicity and the rest of the zone, so they can't show that a crystal is stable. Against 15 or more crystals' measurements, r²SCAN's and HSE06's highest frequency was typically 2 or 3% off, more if soft. Our DFT code gives the force constants, or VASP the forces on displaced atoms, from which our own scripts take them. The scripts impose the crystal's symmetry and the acoustic sum rule, and find the modes."}, "notes": ["Our DFT code calculated the vibrations at Γ by perturbation theory in r²SCAN, for the relaxed crystal."], "values": {"lowest_optical_vibration_at_Γ_in_cm⁻¹": 43, "highest_vibration_at_Γ_without_the_longitudinal_shift_in_cm⁻¹": 170}, "structure": {"cell": {"a": 9.002, "b": 4.615, "c": 10.25, "beta": 123.9}, "sites": [["Ag", "2e", 0, 0.025, 0.25], ["Au", "2b", 0.5, 0.5, 0], ["Te", "4g", 0.2063, 0.4622, 0.2062], ["Te", "4g", 0.3053, 0.1105, 0.0429]], "relaxed_in": "r²SCAN", "starting_structure": "a measured one from the Crystallography Open Database"}, "notes_on_the_results": {"notes": ["Optical vibrations at Γ in cm⁻¹, each with the element that has the largest share of its kinetic energy: 43 (81% Ag), 43 (86% Te), 46 (49% Te), 49 (79% Ag), 49 (38% Te), 52 (39% Au), 52 (39% Ag), 58 (100% Te), 60 (70% Te), 62 (52% Te), 66 (68% Au), 72 (43% Te), 72 (60% Te), 85 (83% Te), 86 (85% Te), 96 (81% Te), 96 (65% Te), 100 (98% Te), 112 (94% Te), 119 (99% Te), 120 (98% Te), 128 (100% Te), 131 (93% Te), 140 (48% Ag), 145 (62% Te), 151 (91% Te), 152 (92% Te), 153 (79% Te), 158 (100% Te), 161 (73% Te), 162 (57% Te), 169 (51% Au), 170 (52% Au).", "Each element's frequency in cm⁻¹, if one of its atoms moved in every primitive cell, all in step, with the other atoms held, as a root mean square over sites and directions: Ag 81, Au 107 and Te 111. The root mean square of all the frequencies at Γ, with the three acoustic ones as zero, is 106 cm⁻¹."]}, "run_times": {"this_calculation": ["Our DFT code, r²SCAN DFPT Γ-point phonons with their ground state (12 atoms, 270 k-points): 56 min on 16 vCPUs (Intel Xeon)."]}}